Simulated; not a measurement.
{"formula": "Mo2Te3Se", "space_group": "P3m1", "property": "Seebeck coefficient against doping and temperature", "of": {"carriers": "electrons"}, "method": {"name": "Boltzmann equation at a constant relaxation time, on HSE06's bands with spin–orbit coupling, as our own script fitted them to its levels and r²SCAN's", "program": "The DFT code and BoltzTraP2 26.3.1", "known_error": "In our tests on 16 doped crystals with gaps under 1 eV in r²SCAN, it missed 66 measured coefficients by 20 μV/K in the median, and nine in ten by under 70. Our checks add no k-points between the lines that a note describes, so a value can occasionally be off by several times what they show, above all where many bands cross near an edge, as in a supercell."}, "notes": ["Each mass is that of one parabolic band with as many electrons and the same conductivity or Seebeck coefficient. Those are of the electrons alone, and count the undoped crystal's own among them.", "While one sign of carrier conducts, the coefficient depends on how the relaxation time changes with energy, and not on its length. The second set of values has scattering in proportion to the density of states, which in doped crystals missed measurements by more, nearly always falling short, and sometimes had the wrong sign.", "Doping only moves the Fermi level in the static crystal's bands, which is crude at 10²¹ per cm³. Phonon drag and polarons are left out, and whether the crystal can be so doped or so heated isn't calculated.", "The remaining notes are on the crystal's structure and ground state.", "Without spin–orbit coupling, a narrow gap in r²SCAN+rVV10 of a compound of Sb, Te, Hg or Tl can be too wide as well as too narrow."], "caution": "Some of these results are doubtful; see the notes after them.", "structure": {"cell": {"a": 3.481, "c": 13.903}, "sites": [["Mo", "1a", 0, 0, 0], ["Mo", "1b", "1/3", "2/3", 0.4844], ["Te", "1a", 0, 0, 0.3535], ["Te", "1a", 0, 0, 0.6149], ["Te", "1b", "1/3", "2/3", 0.8683], ["Se", "1b", "1/3", "2/3", 0.114]], "relaxed_in": "r²SCAN+rVV10", "starting_structure": "a calculated one from the Materials Project"}, "values": {"net_doping_per_cm3": [1e+18, 1e+19, 1e+20, 1e+21], "seebeck_coefficient_microvolt_per_K": {"300 K": [-490, -304, -170, -62], "600 K": [-649, -453, -268, -106], "900 K": [-490, -509, -319, -137]}, "seebeck_coefficient_with_scattering_by_density_of_states_microvolt_per_K": {"300 K": [-383, -190, -59, -27], "600 K": [-520, -324, -151, -48], "900 K": [-431, -401, -217, -72]}, "seebeck_coefficient_by_axis_microvolt_per_K": {"a": {"300 K": [-487, -300, -164, -55], "600 K": [-637, -441, -256, -98], "900 K": [-459, -497, -308, -129]}, "c": {"300 K": [null, -670, -424, -98], "600 K": [-802, -602, -392, -145], "900 K": [-747, -593, -391, -171]}}, "conductivity_over_relaxation_time_1e18_per_ohm_m_s": {"300 K": [0.049, 0.46, 3.6, 36], "600 K": [0.037, 0.37, 3.5, 32], "900 K": [0.05, 0.33, 3.2, 28]}, "conductivity_over_relaxation_time_by_axis_1e18_per_ohm_m_s": {"a": {"300 K": [0.072, 0.68, 5.2, 45], "600 K": [0.051, 0.51, 4.8, 40], "900 K": [0.067, 0.43, 4.1, 34]}, "c": {"300 K": [null, 0.015, 0.26, 18], "600 K": [0.008, 0.081, 0.94, 17], "900 K": [0.016, 0.12, 1.3, 15]}}, "undoped_seebeck_coefficient_microvolt_per_K": {"600 K": -263, "900 K": -192}, "undoped_seebeck_coefficient_with_scattering_by_density_of_states_microvolt_per_K": {"600 K": -442, "900 K": -204}, "undoped_seebeck_coefficient_by_axis_microvolt_per_K": {"a": {"600 K": -227, "900 K": -143}, "c": {"600 K": -934, "900 K": -750}}, "undoped_conductivity_over_relaxation_time_1e18_per_ohm_m_s": {"600 K": 0.00092, "900 K": 0.035}, "undoped_conductivity_over_relaxation_time_by_axis_1e18_per_ohm_m_s": {"a": {"600 K": 0.0013, "900 K": 0.048}, "c": {"600 K": 0.00014, "900 K": 0.0085}}, "undoped_carriers_of_each_sign_per_cm3": {"600 K": 1.6e+16, "900 K": 6.8e+17}, "fermi_level_above_the_conduction_band_bottom_eV": {"300 K": [-0.08, -0.02, 0.05, 0.21], "600 K": [-0.24, -0.12, 0.01, 0.19], "900 K": [-0.41, -0.25, -0.07, 0.16]}, "conductivity_mass_in_electron_masses": {"300 K": [0.58, 0.62, 0.79, 0.79], "600 K": [0.77, 0.77, 0.8, 0.87], "900 K": [0.87, 0.87, 0.89, 1.0]}, "seebeck_mass_in_electron_masses": {"300 K": [0.97, 1.0, 1.6, 2.1], "600 K": [1.7, 1.7, 1.8, 1.9], "900 K": [1.8, 1.8, 1.8, 1.8]}, "highest_power_factor_over_relaxation_time_1e10_W_per_m_K2_s": {"300 K": 16, "600 K": 40, "900 K": 55}, "doping_at_that_power_factor_per_cm3": {"300 K": 5e+20, "600 K": 6e+20, "900 K": 7e+20}, "seebeck_coefficient_at_that_power_factor_microvolt_per_K": {"300 K": -90, "600 K": -142, "900 K": -169}, "with_a_coefficient_of_at_least_100_microvolt_per_K": {"highest_power_factor_over_relaxation_time_1e10_W_per_m_K2_s": {"300 K": 16}, "doping_at_that_power_factor_per_cm3": {"300 K": 4e+20}, "seebeck_coefficient_at_that_power_factor_microvolt_per_K": {"300 K": -100}}, "gap_of_these_bands_eV": 0.95}, "ground_state": {"method": "r²SCAN+rVV10", "program": "dft", "energy_above_hull_meV_per_atom": 21, "magnetic_order": "none"}, "notes_on_the_results": {"notes": ["The bands are r²SCAN's, corrected by a fit to HSE06's own levels at 39 k-points. Near the edges the fit misses a point that is left out of it by about 7 meV, on average.", "The bands have a gap of 0.95 eV, against a gap of 0.65 eV in r²SCAN with spin–orbit coupling.", "The sums count the calculated bands' states within 1.2 eV of the band edges, with BoltzTraP2's limit on the Fermi function's argument (fd._FD_XMAX) set to 60. For the second set, our script finds the mean squared velocity at each energy in bins of 0.005 meV, on up to eight randomly shifted k-meshes.", "BoltzTraP2 interpolated the bands from 325 k-points that symmetry leaves distinct, and misses further points near the edges by about 4 meV. The crystal's lattice planes lie up to 13.9 Å apart, so each k-point near a band edge was put on a line of 12 across the zone, at right angles to those planes. As a check, the sums were repeated with lines of half as many, and with a Fourier series that is smoother from one line to the next, each time with other random shifts. That changes the given tables of Seebeck coefficients and conductivities by 2% or less, with a coefficient's size taken as at least 86 μV/K and at most 500. The values along an axis are null wherever it conducts under 2% as well as the best, since the fit's errors of a few meV can exceed the bands' own dispersion along it.", "The undoped crystal's own electrons and holes change the coefficient by 10 μV/K or more up to 10¹⁸ per cm³ at 900 K, and the second set's often at heavier doping and lower temperature too. Those values hang on the gap, and on giving electrons and holes the same relaxation time.", "The undoped values hang on the gap, and the coefficient above all on the assumption that electrons and holes have the same relaxation time. At 600 K they hold only for a perfect crystal, since a real one's defects can outnumber so few carriers. At 300 K so few carriers cross the gap that they aren't given.", "The values without an axis are for grains of all orientations side by side. It can conduct under 5% as well along c as it does at best, so the coefficient there is of little use, and a few carriers of the other sign can set it.", "The highest power factor is sought among the dopings of 10¹⁷ to 10²¹ per cm³ that give the coefficient the carriers' own sign, and leave the Fermi level within 0.5 eV of the gap. At 300 K its coefficient is under 100 μV/K in size, so the carriers' own conduction of heat would leave a poor thermoelectric.", "The remaining notes are on the crystal's structure and ground state.", "Learned potentials relaxed some other structures of this formula and put them higher, and DFT didn't calculate them, so one may still be lower."]}, "run_times": {"this_property": ["r²SCAN single point, 2 runs (6 atoms): 6 s (98 k-points) and 11 s (324 k-points) on 4 vCPUs (Intel Xeon).", "r²SCAN single point with band energies, 2 runs (6 atoms, 225 k-points): 10 s (bands at 8 k-points) and 14 s (bands at 112 k-points) on 4 vCPUs.", "r²SCAN+SOC single point with band energies, 3 runs (6 atoms, 225 k-points): from 11 s (bands at 7 k-points) to 21 s (bands at 100 k-points) on 16 vCPUs (AMD EPYC), summing to 45 s.", "r²SCAN+SOC single point with band energies, 2 runs (6 atoms, 225 k-points): 21 s (bands at 5 k-points) and 22 s (bands at 4 k-points) on 4 vCPUs.", "Gaussian-process model of a hybrid's correction to the bands, 3 runs: 1 to 2 s each on 4 vCPUs (AMD EPYC), summing to 4 s.", "HSE06+SOC single point with band energies, 2 runs (6 atoms, 36 k-points, light settings): 97 s (bands at 14 k-points) and 1.8 min (bands at 18 k-points) on 16 vCPUs (AMD EPYC).", "r²SCAN+SOC single point with band energies, 2 runs (6 atoms, 225 k-points, bands at 110 k-points): 49 to 77 s each on 16 vCPUs (Intel Xeon).", "BoltzTraP2, band interpolation and Boltzmann transport, 3 runs (6 atoms, 16 bands): from 39 s (181 irreducible k-points) to 40 s (325 irreducible k-points) on 4 vCPUs (AMD EPYC), summing to 2.0 min.", "Together these used 1.9 vCPU-hours."]}}